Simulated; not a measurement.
{"material": "amorphous Sb₃₃Ge₁₄Se₅₃", "nominal_atomic_percent": {"Ge": 14.0, "Sb": 33.0, "Se": 53.0}, "how_its_cells_were_made": "A learned potential (a NEP) cooled 6 melts of about 100 atoms (starting temperature 1200 K) at 0.7 K/ps, under 0.3 GPa, and another, PET-MAD, annealed them. VASP, in r²SCAN+rVV10 without spin, then relaxed each glass's atoms and volume at 0 K. The melts were cooled under a load, which was chosen to bring six trial glasses near their measured densities. So fast a quench leaves more disorder than a real glass has, and the composition may really crystallise or unmix.", "cell": "Number 3 of 6. One cell's values scatter about the glass's.", "atoms_in_the_cell": {"Ge": 14, "Sb": 32, "Se": 52}, "structure": {"method": "A learned potential's quench, last relaxed in r²SCAN+rVV10 by our DFT code.", "cubic_cell_side_angstrom": 14.4, "positions_angstrom": {"Ge": [[4.97, 1.53, 4.23], [11.02, 1.19, 0.61], [9.86, 11.95, 0.84], [13.24, 8.07, 5.69], [3.42, 10.6, 13.91], [7.4, 6.44, 12.26], [1.62, 5.93, 9.21], [8.47, 0.75, 10.61], [11.42, 3.46, 1.72], [5.61, 8.95, 5.29], [5.75, 12.56, 5.59], [2.25, 14.26, 7.89], [14.17, 2.14, 13.88], [13.54, 0.17, 6.4]], "Sb": [[14.13, 12.32, 10.07], [5.36, 14.38, 0.21], [0.92, 7.0, 2.85], [12.67, 8.67, 8.75], [9.5, 9.71, 11.28], [12.28, 9.13, 1.61], [14.0, 2.62, 2.22], [6.86, 10.68, 8.68], [12.89, 11.08, 3.66], [10.78, 13.23, 8.87], [3.88, 5.91, 6.43], [8.82, 3.06, 12.01], [0.8, 12.72, 0.38], [1.42, 10.91, 6.79], [4.83, 3.62, 13.51], [7.97, 6.27, 7.94], [10.24, 14.38, 3.81], [1.33, 13.41, 5.41], [4.1, 3.9, 1.99], [6.16, 10.84, 1.91], [3.44, 7.79, 11.52], [9.53, 7.35, 5.71], [10.69, 6.26, 9.08], [10.57, 3.09, 7.26], [0.39, 5.98, 13.26], [6.68, 12.63, 12.65], [5.73, 1.68, 6.87], [13.2, 0.5, 9.06], [3.82, 1.08, 12.44], [8.48, 5.66, 3.63], [9.42, 6.91, 1.13], [1.67, 2.73, 6.75]], "Se": [[13.53, 2.37, 5.51], [5.4, 8.77, 7.66], [7.68, 8.86, 4.2], [2.32, 4.47, 4.93], [7.17, 5.86, 0.16], [9.86, 11.85, 3.23], [11.22, 5.25, 0.22], [0.39, 4.0, 8.64], [13.32, 11.15, 7.75], [8.08, 3.89, 6.92], [0.62, 3.61, 12.21], [10.22, 3.66, 3.74], [0.59, 9.64, 4.54], [4.79, 9.03, 0.93], [11.89, 11.3, 14.26], [4.22, 7.33, 4.29], [9.05, 14.2, 0.44], [7.76, 11.73, 6.49], [4.72, 13.65, 7.5], [11.58, 5.51, 6.7], [3.1, 1.57, 2.69], [4.3, 10.9, 4.7], [9.96, 13.45, 11.39], [11.41, 9.72, 5.27], [4.12, 2.98, 8.25], [6.42, 14.0, 3.87], [6.24, 14.36, 10.68], [8.22, 10.31, 0.28], [12.41, 0.07, 2.29], [1.01, 11.0, 12.98], [6.09, 8.29, 11.62], [1.87, 7.34, 7.32], [9.67, 7.13, 11.98], [7.06, 4.52, 10.83], [0.37, 7.17, 10.78], [3.42, 12.47, 1.11], [6.35, 3.08, 3.1], [4.51, 11.46, 11.92], [1.29, 0.36, 13.13], [0.37, 8.69, 0.9], [9.25, 9.5, 8.7], [11.51, 13.39, 5.83], [2.94, 6.52, 13.75], [9.0, 0.64, 8.27], [1.03, 4.74, 1.4], [10.85, 3.66, 9.81], [7.01, 2.21, 13.97], [12.2, 1.09, 12.96], [2.21, 12.27, 9.44], [3.79, 5.63, 10.13], [12.09, 9.7, 11.07], [12.86, 6.76, 3.55]]}}, "density": {"method": "The volume that VASP's r²SCAN+rVV10 gave after the learned potential's quench.", "known_error": "It was about 4% under the measured density in 32 chalcogenide glasses and films.", "g_per_cm3": 5.02}, "thermal_conductivity": {"method": "Calculated by the harmonic theory of Allen and Feldman, in r²SCAN+rVV10 without spin, by our plane-wave PAW DFT code. That relaxed the cell's atoms again at its volume, to 0.003 eV/Å, and found its force constants by perturbation theory, at 300 eV and Γ. They were interpolated to 4×4×4 wavevectors, with the long-ranged forces of the Born charges. A mode's diffusivity sums its couplings to the others by the heat flux, and we gave that sum's delta function a Gaussian's standard deviation of 0.35 meV, which is four spacings of the lower half of the modes. The modes have Bose–Einstein statistics, and the structure is frozen at every temperature. Anharmonicity, the long free paths of sound waves, any electrons' heat and a film's interfaces are left out.", "known_error": "It usually reads low, and it failed its check on changes. For about 35 chalcogenide glasses and films at room temperature, it gave a median of about 0.75 of the measured value, and 0.6 to 1.15 for eight in ten. Most bulk selenides read about 0.7, as did Ge₂Sb₂Te₅, the best-measured film, while one laboratory's films and two Te-rich glasses mostly read high. It followed the changes among bulk Ge–Ga–Se glasses, but among like tellurides it did worse than assuming none. Other temperatures are unchecked, and many such glasses soften or crystallise below 600 K.", "at_300_k_w_per_m_k": 0.15, "along_x_y_and_z_at_300_k_w_per_m_k": [0.15, 0.168, 0.132], "by_temperature_w_per_m_k": {"100 K": 0.137, "150 K": 0.145, "200 K": 0.148, "250 K": 0.149, "300 K": 0.15, "400 K": 0.151, "500 K": 0.151, "600 K": 0.152}}, "dielectric_response": {"method": "Perturbation theory in r²SCAN+rVV10 by our DFT code, on one shifted k-point, with the ions' part from the harmonic modes at Γ. One soft mode can dominate that part in a cell.", "known_error": "These weren't checked against measurements, and defect levels in a quenched cell's gap can inflate them. In 99 chalcogenide cells the electronic constant was a median 6% above that of a method in VASP, and the static one 9%. In this cell, the program warned that the k-points may be too few for this response.", "electronic_dielectric_constant": 11.8, "static_dielectric_constant": 25.9, "mean_born_charges_e": {"Ge": 2.27, "Sb": 1.97, "Se": -1.82}}, "run_times": ["r²SCAN+rVV10 relaxation, perturbation theory with a field and Allen–Feldman sums in our DFT code (98 atoms): 1,226 s on 16 vCPUs (AMD EPYC)."]}